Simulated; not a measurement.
{"formula": "CsRuP2O7", "space_group": "C2", "property": "effective masses", "method": {"name": "r²SCAN without spin–orbit coupling or phonons, as the bare bands' conductivity masses, averaged over each edge's carriers at 300 K", "program": "Our DFT code and BoltzTraP2 26.3.1"}, "notes": ["A carrier's mass is the harmonic mean over directions.", "The distance to the next band is the least at one k-point, among the states within 0.1 eV of the edge.", "A density-of-states mass is that of one band with both spins which would hold as many carriers.", "The moments are held in their order, which a real crystal may have lost at 300 K. Another order, even of nearly the same energy, can halve or double a heavy mass.", "Values are capped at 50 mₑ. A heavier mass is only rough, and the interpolation's noise can make it far too light.", "Coordinates of k are in the reciprocal axes of the conventional cell.", "The remaining notes are on the crystal's structure and ground state.", "r²SCAN can choose the wrong magnetic order, or give one to a crystal that really has none."], "caution": "Some of these results are doubtful; see the notes after them.", "structure": {"cell": {"a": 7.244, "b": 8.394, "c": 6.282, "beta": 90.9}, "sites": [["Cs", "2a", 0, 0, 0], ["Ru", "2b", 0, 0.6549, 0.5], ["P", "4c", 0.1934, 0.3144, 0.5679], ["O", "2b", 0, 0.2326, 0.5], ["O", "4c", 0.1504, 0.4781, 0.6541], ["O", "4c", 0.1786, 0.8148, 0.6275], ["O", "4c", 0.2152, 0.7002, 0.2739]], "relaxed_in": "r²SCAN", "starting_structure": "a calculated one from the Open Quantum Materials Database"}, "values": {"electron_mass_mₑ": 24, "electron_masses_by_direction_mₑ": {"at 7° from the normal to the bc plane": 12, "along b": 32, "at 7° from c": "over 50"}, "electron_density_of_states_mass_mₑ": 9.9, "effective_density_of_conduction_states_at_300_K_per_cm3": 7.9e+20, "conduction_bottom_at": "zone-boundary point k = (0, 1, 0)", "distance_to_the_next_conduction_band_of_its_spin_eV": 1.46, "distance_to_the_conduction_bottom_of_the_other_spin_eV": 1.03, "hole_mass_mₑ": 9.6, "hole_masses_by_direction_mₑ": {"along b": 5.9, "at 3° from a": 7.4, "at 3° from the normal to the ab plane": "over 50"}, "hole_density_of_states_mass_mₑ": 6.1, "effective_density_of_valence_states_at_300_K_per_cm3": 3.8e+20, "valence_top_at": "zone-boundary point k = (0, 1, 0)", "distance_to_the_next_valence_band_of_its_spin_eV": 0.09, "distance_to_the_valence_top_of_the_other_spin_eV": 0.34}, "ground_state": {"method": "r²SCAN", "program": "our DFT code", "energy_above_hull_meV_per_atom": 53, "magnetic_order": "ferromagnetic", "kind_of_order_is_decided_in_this_method": false}, "repeats": [{"of": "a calculation of effective masses", "report": ["Carrier masses, on the structure that our DFT code relaxed, by BoltzTraP2 on VASP's bands in r²SCAN without spin–orbit coupling, whose gap is 0.87 eV. They are averaged over the carriers in all of a band edge's valleys at 300 K, with one relaxation time. Below, k is in the reciprocal axes of the conventional cell.", "Electrons, whose edge lies at the zone-boundary point k = (0, 1, 0): 12.0 mₑ at 7° from the normal to the bc plane, 32.5 along b and 110 at 7° from c, with a harmonic mean of 24.3. Their density-of-states mass, that of one band with both spins which would hold as many carriers as all their valleys do, is 9.97 mₑ. At the edge's own wavevector, the next band of its spin lies 1.57 eV higher. Among the states within 0.1 eV of the edge, that vertical distance falls to about 1.45 eV. The other spin's edge lies about 1.02 eV higher.", "Holes, whose edge lies at the zone-boundary point k = (0, 1, 0): 5.90 mₑ along b, 7.37 at 3° from a and 120 at 3° from the normal to the ab plane, with a harmonic mean of 9.57. Their density-of-states mass, that of one band with both spins which would hold as many carriers as all their valleys do, is 6.06 mₑ. At the edge's own wavevector, the next band of its spin lies 0.23 eV lower. Among the states within 0.1 eV of the edge, that vertical distance falls to about 0.09 eV. The other spin's edge lies about 0.34 eV lower.", "A mass over 50 mₑ is only rough, and the interpolation's noise can make it far too light.", "Each run chooses its own uniform k-mesh, which here has 288 points, so part of any difference from another run may be the mesh's."], "run_times": {"this_calculation": ["BoltzTraP2, band interpolation and Boltzmann transport (11 atoms, 4 bands, 353 irreducible k-points): 4 s on 4 vCPUs (Intel Xeon)."]}}], "notes_on_the_results": {"notes": ["Electrons, whose edge lies at the zone-boundary point k = (0, 1, 0): 11.9 mₑ at 7° from the normal to the bc plane, 32.1 along b and 110 at 7° from c, with a harmonic mean of 24.2. Their density-of-states mass, that of one band with both spins which would hold as many carriers as all their valleys do, is 9.95 mₑ. At the edge's own wavevector, the next band of its spin lies 1.58 eV higher. Among the states within 0.1 eV of the edge, that vertical distance falls to about 1.46 eV. The other spin's edge lies about 1.03 eV higher.", "Holes, whose edge lies at the zone-boundary point k = (0, 1, 0): 5.91 mₑ along b, 7.37 at 3° from a and 120 at 3° from the normal to the ab plane, with a harmonic mean of 9.57. Their density-of-states mass, that of one band with both spins which would hold as many carriers as all their valleys do, is 6.07 mₑ. At the edge's own wavevector, the next band of its spin lies 0.23 eV lower. Among the states within 0.1 eV of the edge, that vertical distance falls to about 0.09 eV. The other spin's edge lies about 0.34 eV lower.", "The gap of these bands, 0.86 eV, is well under HSE06's, 2.54, so their edges may be other states than the real ones, or have other shapes.", "The remaining notes are on the crystal's structure and ground state.", "The magnetic order is undecided, since the lowest states are too close to rank with confidence.", "Without a U, the gap in r²SCAN of a compound with moments on an open d shell can be several times too narrow.", "The ground state leaves out spin–orbit coupling, which is strong on Ru, and can change or remove the moments, and with them the order and any gap."], "on_the_method": {"known_error": "We have no test on magnets or on bands as narrow as its electrons' and holes', whose masses depend strongly on the functional, and whose real carriers often hop as small polarons."}}, "run_times": {"this_property": ["Our DFT code, r²SCAN single point with band energies, 4 runs (11 atoms, 200 k-points, spin-polarised): from 20 s (bands at 89 k-points) to 58 s (bands at 320 k-points) on 16 vCPUs (Intel Xeon), summing to 2.4 min.", "BoltzTraP2, band interpolation and Boltzmann transport (11 atoms, 4 bands, 353 irreducible k-points): 4 s on 4 vCPUs (Intel Xeon).", "Together these used 39 vCPU-minutes."]}}